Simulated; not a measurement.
{"formula": "Na2YPuO4", "space_group": "P2/m", "property": "refractive index and optical absorption", "method": {"name": "r²SCAN by independent particles, moved to HSE06's gap, without excitons, local fields, phonons or spin–orbit coupling", "program": "dft", "known_error": "We have no test on magnets, and in our tests on 54 other crystals with direct gaps over 1.2 eV, it missed the refractive index measured below the gap by 3% on average."}, "notes": ["Spin–orbit coupling, which is left out, splits a partly filled f shell, and may change the gap and this spectrum markedly.", "The onsets share the error of HSE06's gap. We have no test on such magnets, and in our tests on four magnetic dioxides of actinides HSE06 missed the measured gap by 0.3 eV on average.", "The remaining notes are on the crystal's structure and ground state.", "A partly filled 5f shell has several states in r²SCAN, and a calculation can end in one that is up to 0.1 eV per atom above the lowest, with another gap and another ranking of the magnetic orders.", "r²SCAN puts the filled 5f levels of plutonium too high and the empty ones too low, so the real gap may be much wider than r²SCAN's, as it was by 1.5 to 2 eV in our tests of three dioxides.", "With spin–orbit coupling a gap in r²SCAN is usually too narrow, so it needn't be nearer the real one than the gap without.", "r²SCAN can choose the wrong magnetic order, or give one to a crystal that really has none."], "caution": "Some of these results are doubtful; see the notes after them.", "structure": {"cell": {"a": 5.884, "b": 3.448, "c": 6.048, "beta": 110.29}, "sites": [["Na", "1a", 0, 0, 0], ["Na", "1f", 0, 0.5, 0.5], ["Y", "1e", 0.5, 0.5, 0], ["Pu", "1g", 0.5, 0, 0.5], ["O", "2m", 0.2852, 0, 0.7679], ["O", "2n", 0.2829, 0.5, 0.2504]], "relaxed_in": "r²SCAN", "starting_structure": "a calculated one from the Alexandria database"}, "values": {"refractive_index_at_long_wavelengths": 1.92, "electronic_permittivity": 3.7, "refractive_index_at_589_nm": 1.99, "refractive_index_at_589_nm_by_polarisation": {"nearly perpendicular to the bc plane": 1.83, "at 3° from c": 2.04, "along b": 2.11}, "birefringence_at_long_wavelengths": 0.213, "birefringence_at_589_nm": 0.283, "abbe_number": null, "onset_of_direct_absorption_at_1_per_μm_eV": 2.71, "onset_above_band_gap_eV": 0.02, "onset_of_direct_absorption_at_10_per_μm_eV": 3.39, "direct_absorption_at_589_nm_per_μm": 0, "efficiency_of_an_ideal_solar_cell_0.5_μm_thick_by_direct_absorption_percent": 7.6}, "ground_state": {"method": "r²SCAN", "program": "dft", "energy_above_hull_meV_per_atom": 19, "magnetic_order": "antiferromagnetic"}, "notes_on_the_results": {"notes": ["Every transition is moved up by 1.69 eV, which makes the least direct gap 2.69 eV, as in HSE06. That is also its band gap.", "The transition across r²SCAN's least direct gap is forbidden or nearly so: its Kane energy 2|p|²/m is under 0.01 eV. No transition at that point up to 3.0 eV higher has a mean Kane energy of 1 eV.", "Some polarisation reaches 1 per μm at 2.70 eV, and at 3.52 eV all of them do, a spread of 0.82 eV. The first polarisation lies nearly perpendicular to the ac plane and the last at 9° from a, 81° apart. In between, the strongest absorption falls back to 1.0 per μm, at 3.03 eV.", "Up to 10 eV, the mean ε₂, smoothed by 0.1 eV, has peaks of 1.7 at 4.4 eV and 3.7 at 8.2 eV.", "The mean index rises by 0.0814 from 656 to 486 nm, for an Abbe number of 12.2, which doesn't count, since the crystal absorbs at or near those wavelengths.", "Sunlight (AM1.5G) offers 4.1 mA/cm² above the band gap of 2.69 eV, of which a film 500 nm thick on a mirror, with no reflection at its front, absorbs 3.5. With only the radiative loss of a perfect absorber with that gap, a film's efficiency would be 7.6%. That is as uncertain as the absorption near the edge.", "The shift exceeds the gap that it corrects, so the strength of the absorption near the edge is uncertain. Where that absorption is strong, the index is uncertain too, even at long wavelengths. In a magnet one shift for all transitions is crude, and those within an ion's own shell, which colour many such crystals, are missing. Its magnetic order, with its orbitals, has less symmetry than the given structure, and so adds to any difference between polarisations. Domains, or warmth, would average that part out. With Pu, spin–orbit coupling could lower the edge by anything from almost nothing to about 1.2 eV, and no value from this spectrum is corrected for that. If p, d or f levels of Pu form a band edge, spin–orbit coupling mixes them, which can brighten a weak or forbidden transition, though not one that parity forbids, and can shrink the spread between polarisations. r²SCAN misplaces the f levels of Pu, so the transitions from or to them are unreliable.", "The remaining notes are on the crystal's structure and ground state.", "The ground state's moments on plutonium are the spins alone, without the orbital moments that spin–orbit coupling brings. The real moments on plutonium, and their order, may be quite different, or they may vanish.", "The ground state's band edges weren't searched for again with spin–orbit coupling, so its gap with that may be too wide."]}, "run_times": {"this_property": ["HSE06 single point with band energies, 2 runs (32 atoms, 18 k-points, bands at 6 k-points, spin-polarised): 19 min each on 16 vCPUs (Intel Xeon).", "PBEsol+U single point, 6 runs (32 atoms, 8 k-points, spin-polarised): 41 s to 11 min each on 4 vCPUs (Intel Xeon), summing to 32 min.", "PBEsol+U search for the lowest filling of the orbitals (32 atoms, 8 k-points, spin-polarised, light settings): 18 min on 4 vCPUs (Intel Xeon).", "r²SCAN single point with independent-particle optics, 2 runs (32 atoms, 90 k-points, spin-polarised): 3.6 min (1 k-point for the optics, 110 empty bands) and 99 min (166 empty bands, k·p interpolation between the k-points) on 16 vCPUs (Intel Xeon).", "Together these used 41 vCPU-hours."]}}